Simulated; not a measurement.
{"series": "The residual resistivity of Al (fcc) with Ru on sites of Al", "what_changes": "their number", "about": "These values are gathered from the members' own records, and the series may have further members that aren't given here. A pair of members is compared in the methods that have both. The methods disagree on it if two put it in opposite orders, each by more than any stated margin, and it's otherwise too close to tell if one is within that margin. Signs are counted likewise. A percentage is null where the mean size is within the margin. Agreement between methods doesn't show that they're right.", "quantities": [{"quantity": "the residual resistivity, in µΩ·cm", "methods_and_checks": ["The Kubo–Greenwood formula on plane-wave DFT in VASP, with our own extrapolation from an added scattering rate η to none, in three random supercells of about 200 sites, with their atoms at rest after relaxations by a learned potential and then PBEsol. The cells' scatter leaves a value unsure by several per cent or more, in all the methods alike, so close members' order is unsure. We didn't calculate whether a crystal would hold so much disorder. We compared about 680 of our results with about 3 defects for each 100 sites, in PBEsol, with the dilute limit by another method and program, which they needn't match exactly. In hosts with ample carriers, about 530 defects with no spin gave a median of 0.99 times that limit, with four fifths between 0.78 and 1.22 times, and all between 0.3 and 2.5. Another 70 weak scatterers, whose limit is under 5 µΩ·cm, gave 0.8 to 2.3 times, and 34 that were run with spin 0.2 to 1.9. In semimetals and other hosts with few carriers, 46 gave 0.1 to 3.3 times. That leaves out the cases that we call unresolved and ten whose guests lay in another place, and no larger amount was compared. The functionals share these errors, so their spread is no bound on them. This method narrowly passed its lab check on crystals. r²SCAN (or PBEsol, for three with moments) was off by a factor of 1.32 on average, where our limit for passing is 1.35, against the measured residual resistivities of 21 crystals with 2 to 26% of vacancies or solutes. It gave 0.6 to 1.3 times the measured value, but 3.5 times for one nitride whose perfect crystal is unstable. It put in the right order all ten pairs that differ only in amount, and whose measured values differ by over 20%. None had interstitials or exchanged atoms, and none was of NiAl, TiN, Ru, Mo, Rh or Ir."], "members": [{"member": "2.9 for each 100 of all its sites", "r²SCAN": 14.9, "PBEsol": 14.4, "LDA": 14.1}, {"member": "5.8 for each 100 of all its sites", "r²SCAN": 34.6, "PBEsol": 32.7, "LDA": 32.1}, {"member": "12.0 for each 100 of all its sites", "r²SCAN": 71.4, "PBEsol": 69.5, "LDA": 69.0}], "agreement": {"margin": 2.0, "all methods": {"on_each_member's_sign": {"agree": 3, "disagree": 0}, "on_each_pair's_order": {"agree": 3, "disagree": 0}}, "PBEsol against r²SCAN": {"on_each_member's_sign": {"agree": 3, "disagree": 0}, "on_each_pair's_order": {"agree": 3, "disagree": 0}, "mean_difference": -1.43, "mean_absolute_difference_as_percent_of_the_mean_size": 3.6, "mean_absolute_difference_in_changes_between_members_as_percent_of_their_mean_size": 2.5}, "LDA against r²SCAN": {"on_each_member's_sign": {"agree": 3, "disagree": 0}, "on_each_pair's_order": {"agree": 3, "disagree": 0}, "mean_difference": -1.9, "mean_absolute_difference_as_percent_of_the_mean_size": 4.7, "mean_absolute_difference_in_changes_between_members_as_percent_of_their_mean_size": 3.0}}}]}